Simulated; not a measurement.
{"formula": "La3Al5O12", "space_group": "Ia-3d", "property": "spin–orbit splittings at the band edges", "method": {"name": "r²SCAN with spin–orbit coupling", "program": "dft", "known_error": "In our tests on 11 semiconductors with no atom heavier than tellurium, r²SCAN's split-off energies were typically 5% under the measured ones (in Carrier and Wei, arXiv:cond-mat/0403409), while its gaps are usually too narrow, and its spin splittings have had only one test against measurement (Sakano et al., arXiv:1205.3005)."}, "notes": ["The bands, and so the gap, were made self-consistent with spin–orbit coupling, with no atom moved.", "The crystal has an inversion, which with time reversal keeps every level twofold, so no band's spins are split.", "The remaining notes are on the crystal's structure and ground state.", "The gap in r²SCAN is typically 20 to 30% too narrow, by our tests."], "values": {"r²SCAN_gap_without_the_coupling_eV": 4.12, "r²SCAN_gap_with_the_coupling_eV": 4.12, "valence_top_at": "Γ", "conduction_bottom_at": "Γ", "valence_spin_splitting_meV": 0, "valence_spin_splitting_coefficient_α_eV_Å": 0, "conduction_spin_splitting_meV": 0, "conduction_spin_splitting_coefficient_α_eV_Å": 0}, "structure": {"cell": {"a": 12.4}, "sites": [["La", "24c", 0.125, 0, 0.25], ["Al", "16a", 0, 0, 0], ["Al", "24d", 0.375, 0, 0.25], ["O", "96h", 0.0343, 0.0447, 0.6471]], "relaxed_in": "r²SCAN", "starting_structure": "a calculated one from the Materials Project"}, "ground_state": {"method": "r²SCAN", "program": "dft", "energy_above_hull_meV_per_atom": 70, "magnetic_order": "none"}, "notes_on_the_results": {"notes": ["Without the coupling, neither edge is a threefold level that lies clear of the other bands, so no split-off energy is given."]}, "run_times": {"this_property": ["r²SCAN+SOC single point with band energies (80 atoms, 3×3×3 k-mesh, with a search for the band edges over many further k-points): 98 s on 16 vCPUs (AMD EPYC)."]}}